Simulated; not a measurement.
{"formula": "RbFeUS3", "space_group": "Cmcm", "property": "band gap", "method": {"name": "HSE06, without phonons or spin–orbit coupling", "program": "dft", "known_error": "In our tests HSE06 and r²SCAN disagreed on which magnets are half-metals, as on Co₂MnSi and Co₂FeSi, and we have no test of one spin's gap against measurement."}, "notes": ["HSE06 exaggerates a metal's splitting of the spins, and can make a half-metal of one that really has no such gap, or no moments.", "The calculation keeps the crystal's symmetry, so it could miss a gap that needs orbitals or charges to order, or atoms to pair.", "The remaining notes are on the crystal's structure and ground state.", "A partly filled 5f shell has several states in r²SCAN, and a calculation can end in one that is up to 0.1 eV per atom above the lowest, with another gap and another ranking of the magnetic orders.", "The ground state's moments on uranium are the spins alone, without the orbital moments that spin–orbit coupling brings. The real moments on uranium, and their order, may be quite different, or they may vanish.", "r²SCAN puts the filled 5f levels of uranium too high and the empty ones too low, which can close a gap, and then makes its magnetic order unreliable.", "Without a U, r²SCAN can turn an insulating sulfide or selenide with moments into a metal, as r²SCAN did GaV₄S₈ in our tests, though most such metals had no gap in HSE06 either.", "r²SCAN can give a metal moments that are too large, or that the real one lacks, and can choose the wrong order."], "caution": "The crystal's structure or ground state is in some doubt; see the notes after the results.", "values": {"band_gap_eV": 0.0, "gap_of_one_spin_eV": 3.24}, "structure": {"cell": {"a": 4, "b": 14.825, "c": 10.27}, "sites": [["Rb", "4c", 0, 0.2574, 0.25], ["Fe", "4c", 0, 0.5272, 0.25], ["U", "4a", 0, 0, 0], ["S", "4c", 0, 0.9378, 0.25], ["S", "8f", 0, 0.3826, 0.5667]], "relaxed_in": "r²SCAN", "starting_structure": "a calculated one from the Alexandria database"}, "ground_state": {"method": "r²SCAN", "program": "dft", "energy_above_hull_meV_per_atom": 0, "band_gap_eV": 0.0, "band_gap_with_spin_orbit_eV": 0.0, "magnetic_order": "ferrimagnetic", "kind_of_order_is_decided_in_this_method": false}, "notes_on_the_results": {"notes": ["It is a half-metal in HSE06: the majority spin has a gap of 3.24 eV, with the Fermi level about 2.1 eV above the gap's lower edge.", "In r²SCAN it is a half-metal too.", "The remaining notes are on the crystal's structure and ground state.", "The magnetic order is undecided, since the lowest states are too close to rank with confidence."]}, "run_times": {"this_property": ["HSE06 single point with band energies (12 atoms, 81 k-points, bands at 11 k-points, spin-polarised): 20 min on 16 vCPUs (Intel Xeon).", "HSE06 single point with band energies, 2 runs (12 atoms, 81 k-points, bands at 11 k-points, spin-polarised): 5.7 to 21 min each on 32 vCPUs (Intel Xeon).", "PBEsol+U single point, 3 runs (12 atoms, 10 k-points, spin-polarised): 12 to 19 s each on 4 vCPUs (Intel Xeon), summing to 48 s.", "PBEsol+U search for the lowest filling of the orbitals (12 atoms, 10 k-points, spin-polarised, light settings): 49 s on 4 vCPUs (Intel Xeon).", "HSE06 single point with band energies, with its SCF unconverged, 2 runs (12 atoms, 81 k-points, bands at 11 k-points, spin-polarised): 2.4 to 3.3 min each on 32 vCPUs (Intel Xeon).", "Together these used 23 vCPU-hours."]}}